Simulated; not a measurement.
{"formula": "Hf2ZrSe6", "space_group": "C2/m", "property": "Seebeck coefficient against doping and temperature", "of": {"carriers": "holes"}, "method": {"name": "Boltzmann equation at a constant relaxation time, on HSE06's bands with spin–orbit coupling, as our own script fitted them to its levels and r²SCAN's", "program": "The DFT code and BoltzTraP2 26.3.1", "known_error": "In our tests on 16 doped crystals with gaps under 1 eV in r²SCAN, it missed 66 measured coefficients by 20 μV/K in the median, and nine in ten by under 70. Our checks add no k-points between the lines that a note describes, so a value can occasionally be off by several times what they show, above all where many bands cross near an edge, as in a supercell."}, "notes": ["Each mass is that of one parabolic band with as many holes and the same conductivity or Seebeck coefficient. Those are of the holes alone, and count the undoped crystal's own among them.", "The values without an axis are for grains of all orientations side by side. In so low a symmetry the axes are the conductivity's principal ones, which are found anew at each doping and temperature.", "While one sign of carrier conducts, the coefficient depends on how the relaxation time changes with energy, and not on its length. The second set of values has scattering in proportion to the density of states, which in doped crystals missed measurements by more, nearly always falling short, and sometimes had the wrong sign.", "Doping only moves the Fermi level in the static crystal's bands, which is crude at 10²¹ per cm³. Phonon drag and polarons are left out, and whether the crystal can be so doped or so heated isn't calculated.", "The remaining notes are on the crystal's structure and ground state.", "With spin–orbit coupling a gap in r²SCAN+rVV10 is usually too narrow, so it needn't be nearer the real one than the gap without."], "caution": "Some of these results are doubtful; see the notes after them.", "structure": {"cell": {"a": 16.725, "b": 3.766, "c": 7.701, "beta": 105.07}, "sites": [["Hf", "4i", 0.333, 0, 0.6664], ["Zr", "2a", 0, 0, 0], ["Se", "4i", 0.1667, 0, 0.0876], ["Se", "4i", 0.1678, 0, 0.5801], ["Se", "4i", 0.4981, 0, 0.7498]], "relaxed_in": "r²SCAN+rVV10", "starting_structure": "a calculated one from the Alexandria database"}, "values": {"net_doping_per_cm3": [1e+18, 1e+19, 1e+20, 1e+21], "seebeck_coefficient_microvolt_per_K": {"300 K": [392, 207, 90, 28], "600 K": [515, 324, 162, 57], "900 K": [252, 388, 216, 82]}, "seebeck_coefficient_with_scattering_by_density_of_states_microvolt_per_K": {"300 K": [326, 140, 21, 12], "600 K": [425, 232, 75, 24], "900 K": [360, 296, 125, 37]}, "seebeck_coefficient_by_axis_microvolt_per_K": {"best conducting": {"300 K": [391, 205, 85, 26], "600 K": [509, 317, 154, 54], "900 K": [244, 380, 207, 78]}, "second": {"300 K": [391, 205, 85, 27], "600 K": [509, 317, 154, 56], "900 K": [277, 379, 208, 83]}, "third": {"300 K": [424, 247, 156, 33], "600 K": [607, 417, 239, 64], "900 K": [183, 461, 280, 90]}}, "conductivity_over_relaxation_time_1e18_per_ohm_m_s": {"300 K": [0.093, 0.89, 6.9, 43], "600 K": [0.074, 0.72, 6.3, 42], "900 K": [0.12, 0.62, 5.6, 41]}, "conductivity_over_relaxation_time_by_axis_1e18_per_ohm_m_s": {"best conducting": {"300 K": [0.14, 1.3, 9.7, 52], "600 K": [0.1, 1.0, 8.6, 52], "900 K": [0.16, 0.84, 7.5, 50]}, "second": {"300 K": [0.13, 1.3, 9.5, 51], "600 K": [0.1, 1.0, 8.4, 51], "900 K": [0.16, 0.83, 7.4, 50]}, "third": {"300 K": [0.01, 0.1, 1.3, 25], "600 K": [0.014, 0.14, 1.7, 24], "900 K": [0.04, 0.18, 2.0, 23]}}, "undoped_seebeck_coefficient_microvolt_per_K": {"600 K": 11, "900 K": -28}, "undoped_seebeck_coefficient_with_scattering_by_density_of_states_microvolt_per_K": {"600 K": 435, "900 K": 247}, "undoped_seebeck_coefficient_by_axis_microvolt_per_K": {"best conducting": {"600 K": 24, "900 K": -34}, "second": {"600 K": null, "900 K": null}, "third": {"600 K": -358, "900 K": -142}}, "undoped_conductivity_over_relaxation_time_1e18_per_ohm_m_s": {"600 K": 0.0045, "900 K": 0.1}, "undoped_conductivity_over_relaxation_time_by_axis_1e18_per_ohm_m_s": {"best conducting": {"600 K": 0.0061, "900 K": 0.14}, "second": {"600 K": 0.0059, "900 K": 0.13}, "third": {"600 K": 0.0015, "900 K": 0.038}}, "undoped_carriers_of_each_sign_per_cm3": {"600 K": 3.3e+16, "900 K": 8.4e+17}, "fermi_level_below_the_valence_band_top_eV": {"300 K": [-0.05, 0.02, 0.13, 0.4], "600 K": [-0.17, -0.05, 0.1, 0.39], "900 K": [-0.3, -0.14, 0.05, 0.37]}, "conductivity_mass_in_electron_masses": {"300 K": [0.3, 0.32, 0.41, 0.66], "600 K": [0.38, 0.39, 0.45, 0.67], "900 K": [0.46, 0.46, 0.5, 0.69]}, "seebeck_mass_in_electron_masses": {"300 K": [0.45, 0.47, 0.68, 0.94], "600 K": [0.6, 0.62, 0.73, 0.96], "900 K": [0.72, 0.73, 0.79, 0.96]}, "highest_power_factor_over_relaxation_time_1e10_W_per_m_K2_s": {"300 K": 5.8, "600 K": 18, "900 K": 32}, "doping_at_that_power_factor_per_cm3": {"300 K": 2e+20, "600 K": 2e+20, "900 K": 4e+20}, "seebeck_coefficient_at_that_power_factor_microvolt_per_K": {"300 K": 76, "600 K": 117, "900 K": 133}, "with_a_coefficient_of_at_least_100_microvolt_per_K": {"highest_power_factor_over_relaxation_time_1e10_W_per_m_K2_s": {"300 K": 5.2}, "doping_at_that_power_factor_per_cm3": {"300 K": 7e+19}, "seebeck_coefficient_at_that_power_factor_microvolt_per_K": {"300 K": 100}}, "gap_of_these_bands_eV": 0.77}, "ground_state": {"method": "r²SCAN+rVV10", "program": "dft", "energy_above_hull_meV_per_atom": 9, "magnetic_order": "none"}, "notes_on_the_results": {"notes": ["The bands are r²SCAN's, corrected by a fit to HSE06's own levels at 39 k-points. Near the edges the fit misses a point that is left out of it by about 2 meV, on average.", "The bands have a gap of 0.77 eV, against a gap of 0.46 eV in r²SCAN with spin–orbit coupling. HSE06 was made self-consistent on a thin k-mesh, which can widen a narrow gap by about 0.05 eV.", "Within 0.3 eV of their top, the valence bands have maxima at Γ (one valley) and at Γ (one valley, 0.12 eV lower).", "The sums count the calculated bands' states within 1.2 eV of the band edges, with BoltzTraP2's limit on the Fermi function's argument (fd._FD_XMAX) set to 60. For the second set, our script finds the mean squared velocity at each energy in bins of 0.005 meV, on up to eight randomly shifted k-meshes.", "BoltzTraP2 interpolated the bands from 1,276 k-points that symmetry leaves distinct, and misses further points near the edges by about 1 meV. The crystal's lattice planes lie up to 8.1 Å apart, so each k-point near a band edge was put on a line of 16 across the zone, at right angles to those planes. As a check, the sums were repeated with lines of half as many, and with a Fourier series that is smoother from one line to the next, each time with other random shifts. That changes the given tables of Seebeck coefficients and conductivities by 5% or less, with a coefficient's size taken as at least 86 μV/K and at most 500. Any that it changes by over 5%, or doesn't give, is null, as is an axis's coefficient wherever its conductivity is. So is any mass or power factor that rests on one, or itself changes by over 10%, or whose best doping isn't settled.", "The undoped crystal's own electrons and holes change the coefficient by 10 μV/K or more up to 10¹⁸ per cm³ at 900 K, and the second set's often at heavier doping and lower temperature too. Those values hang on the gap, and on giving electrons and holes the same relaxation time.", "The undoped values hang on the gap, and the coefficient above all on the assumption that electrons and holes have the same relaxation time. At 900 K the two sets disagree even in its sign, so the bands alone don't settle it. At 600 K they hold only for a perfect crystal, since a real one's defects can outnumber so few carriers. At 300 K so few carriers cross the gap that they aren't given.", "The highest power factor is sought among the dopings of 10¹⁷ to 10²¹ per cm³ that give the coefficient the carriers' own sign, and leave the Fermi level within 0.5 eV of the gap. At 300 K its coefficient is under 100 μV/K in size, so the carriers' own conduction of heat would leave a poor thermoelectric.", "The remaining notes are on the crystal's structure and ground state.", "At its size, the gap in r²SCAN+rVV10 is typically 20 to 40% too narrow, by our tests, and can be under half the real one."]}, "run_times": {"this_property": ["r²SCAN single point, 2 runs (9 atoms): 8 s (36 k-points) and 21 s (160 k-points) on 4 vCPUs (AMD EPYC).", "r²SCAN single point with band energies (9 atoms, 96 k-points, bands at 178 k-points): 16 s on 16 vCPUs (AMD EPYC).", "r²SCAN single point with band energies, 2 runs (9 atoms, 96 k-points): 17 s (bands at 21 k-points) and 17 s (bands at 11 k-points) on 4 vCPUs (AMD EPYC).", "r²SCAN+SOC single point with band energies, 10 runs (9 atoms, 96 k-points): from 13 s (bands at 4 k-points) to 46 s (bands at 85 k-points) on 16 vCPUs, summing to 4.6 min.", "Gaussian-process model of a hybrid's correction to the bands, 3 runs: 1 to 2 s each on 4 vCPUs (Intel Xeon), summing to 4 s.", "HSE06+SOC single point with band energies, 3 runs (9 atoms, 25 k-points, light settings): from 58 s to 79 s (both of those: bands at 9 k-points) on 32 vCPUs, summing to 3.5 min.", "r²SCAN+SOC single point with band energies, 9 runs (9 atoms, 96 k-points): from 34 s (bands at 89 k-points) to 80 s (bands at 90 k-points) on 16 vCPUs (Intel Xeon), summing to 7.6 min.", "BoltzTraP2, band interpolation and Boltzmann transport, 3 runs (9 atoms, 8 bands): from 11 s to 18 s (both of those: 1,276 irreducible k-points) on 4 vCPUs (AMD EPYC), summing to 44 s.", "BoltzTraP2, band interpolation and search for valleys (9 atoms, 8 bands, 475 irreducible k-points): 6 s on 4 vCPUs (AMD EPYC).", "Together these used 5.3 vCPU-hours."]}}